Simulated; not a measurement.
{"material": "amorphous SiO₂/largely crystalline HfO₂ with an oxide layer of 75% V and 25% Lu", "family": "dipole layers between amorphous silica and largely crystalline hafnia", "design": {"dopant": "Lu", "codopant": "V", "share": 75}, "added_cations_1e14_per_cm2": {"Lu": 1.81, "V": 5.44}, "method": "Learned potentials made this structure. NEP89 quenched the two films, and PET-MAD relaxed them, and then, with every mass set to 25 u, melted the middle of the stack at 5000 K, held it at 3200 K for 4.5 ps, cooled it to 1400 K in 9 ps and then to 100 K, and relaxed it. r²SCAN at 500 eV (PAW, Γ point, dipole correction) then relaxed it for up to 12 steps, towards 0.12 eV/Å. Atoms tagged 0 stayed where the potentials put them, and those tagged 2 moved as one body. The undoped stacks' and crystalline oxides' values were calculated beforehand in the DFT code, with the same PAW files. A threshold shift is the vacuum step of a blank, which is the same stack with a layer of HfO₂, less this stack's.", "check_against_measurements": "This method missed its check: for six elements, differences between mean shifts were 0.32 V off, where 0.25 was allowed and predicting no change gives 0.44. That supports a large change's direction, and not its size. The other quantities are unchecked. No measured shift was compared for Lu. No measured shift was compared for V.", "limits": "There is no silicon channel, gate metal or fixed charge, and the layer was put at the interface by hand. The potentials have no explicit long-range electrostatics. PET-MAD's energies favour large dipoles more than r²SCAN's do, so it probably exaggerates differences between layers. The slab's free faces can set its gap. The melt's height is fixed by an assumed volume for each oxide, which the added thickness mostly repeats.", "note": "This is one small glass. Its step scatters from glass to glass by 0.6 to 1.2 V, depending on the layer, so only the mean of many is a prediction. A state's shares are as the DFT code divides it among the atoms, and another division would give other shares.", "zero_of_the_shifts": "The blank only adds HfO₂ to HfO₂, which should shift nothing, yet its vacuum step lies 0.26 ± 0.05 V from that of the stack with no layer, for an unknown cause. So the zero of these shifts is unsure by about that much, and those from the blank were mostly more negative than the measured ones. This layer's mean shift is negative from the blank and positive from the stack with no layer, so the calculation doesn't show which way it moves a threshold.", "threshold_shift_of_all_cells_V": {"mean": -0.112, "standard_error": 0.066, "cells": 127, "mean_from_the_stack_with_no_layer": 0.15}, "r2SCAN": {"vacuum_step_hafnia_less_silica_eV": -2.918, "slab_gap_eV": 2.235, "highest_filled_state_shares": {"Si": 0.03, "O": 0.9, "Hf": 0.0, "Lu": 0.06, "V": 0.0}, "lowest_empty_state_shares": {"Si": 0.0, "O": 0.26, "Hf": 0.03, "Lu": 0.0, "V": 0.7}, "threshold_shift_V": 0.776, "largest_force_left_eV_per_angstrom": 1.011, "dopants": {"Lu": {"effective_coordination_number": 4.88, "oxygen_bond_angstrom": 2.177, "share_of_its_oxygens_on_Si": 0.45, "share_of_its_oxygens_on_Hf": 0.18}, "V": {"effective_coordination_number": 3.81, "oxygen_bond_angstrom": 1.708, "share_of_its_oxygens_on_Si": 0.36, "share_of_its_oxygens_on_Hf": 0.32}}, "Si_O_Si_bridges": 40, "oxygens_on_one_Si": 16, "O_O_bonds": 0}, "structure_from_the_learned_potentials": {"cell_angstrom": [10.5, 10.5, 30.0], "elements": "Si Si O O O Si O Si Si O O Si O O Si O O O O O O Si O O Si Si Si Si O O O Si O O O O Si O Si O O O O O Si O O O Si O O Si O Si O O Si O O O Si O Si O O O O O Si O Si O Hf O Hf O O O O O O O O O Hf Hf Hf Hf O O O O O O O Hf Hf Hf O O O O O Hf Hf O O O O Hf O Hf O O O Hf O Hf Hf O Hf O O Hf O O O O Hf Hf Hf O Hf O O O O O Hf O Hf O O O O Lu O V O V O O O O O O O O V V O O V O O O O O Lu V", "tags": "11010011101110000100101101000010011000100000001101111100010111110011101111111111112121212122211211222122222122221212212212121221212111212111122211111111111111111111111111", "positions_angstrom": [[6.335, 6.464, 14.529], [5.631, 7.465, 9.572], [6.332, 1.3, 5.284], [2.411, 4.605, 13.62], [5.314, 8.679, 8.492], [4.929, 1.329, 6.138], [4.69, 1.637, 12.037], [8.135, 4.29, 10.614], [1.124, 10.17, 11.842], [9.841, 3.925, 7.012], [8.36, 3.057, 11.619], [5.829, 9.014, 19.873], [1.153, 3.287, 11.694], [1.359, 10.039, 5.531], [8.41, 9.022, 7.478], [3.289, 8.158, 5.711], [5.456, 6.79, 6.508], [8.393, 9.083, 11.863], [3.045, 9.826, 7.724], [9.927, 9.384, 7.049], [4.388, 6.554, 10.088], [8.284, 3.799, 7.473], [2.976, 2.411, 10.068], [7.185, 0.432, 10.676], [10.483, 0.13, 6.176], [1.689, 7.909, 12.124], [7.74, 1.018, 6.059], [6.879, 6.454, 7.202], [4.402, 2.863, 6.218], [0.426, 1.409, 7.046], [2.406, 0.637, 11.942], [3.821, 6.833, 6.49], [3.861, 0.31, 5.448], [9.259, 5.416, 10.885], [9.017, 6.818, 13.104], [8.003, 7.577, 6.873], [0.567, 2.962, 7.438], [3.082, 6.84, 7.969], [1.685, 3.408, 10.182], [7.867, 2.301, 7.045], [8.279, 9.181, 9.07], [9.19, 0.723, 5.305], [6.716, 6.516, 8.821], [3.444, 5.372, 5.864], [4.472, 10.071, 8.497], [1.948, 3.514, 6.863], [9.156, 8.499, 17.393], [4.18, 0.054, 10.0], [2.856, 9.693, 6.094], [1.07, 9.076, 13.112], [6.682, 4.781, 11.207], [3.343, 5.733, 9.144], [3.077, 7.27, 12.696], [8.195, 8.162, 13.176], [8.104, 3.951, 9.065], [0.556, 2.949, 9.056], [3.469, 4.04, 6.814], [1.659, 8.918, 10.826], [7.447, 10.14, 6.84], [6.691, 7.727, 13.593], [1.075, 3.688, 13.281], [10.166, 0.113, 16.139], [9.967, 5.849, 12.272], [0.79, 6.621, 11.836], [3.98, 4.497, 8.319], [5.157, 0.792, 7.672], [2.134, 4.988, 9.925], [6.35, 8.271, 10.75], [3.565, 1.189, 10.979], [7.414, 4.981, 6.777], [7.508, 9.395, 10.488], [10.315, 0.513, 11.613], [7.6, 6.728, 20.611], [9.411, 2.725, 20.996], [7.698, 1.494, 20.555], [6.92, 2.24, 13.55], [7.312, 8.517, 19.38], [5.973, 1.666, 17.391], [2.457, 3.261, 17.24], [7.088, 5.921, 18.784], [4.223, 2.807, 19.049], [9.332, 0.184, 20.872], [2.362, 9.644, 24.707], [5.817, 7.961, 21.154], [2.36, 2.96, 23.182], [9.522, 3.984, 19.137], [5.859, 8.209, 23.187], [9.465, 9.263, 19.322], [4.11, 6.805, 22.701], [5.844, 2.613, 20.998], [9.361, 9.64, 24.712], [7.61, 9.327, 22.894], [2.359, 1.584, 24.654], [9.339, 7.947, 20.97], [2.364, 0.153, 20.947], [4.112, 0.294, 24.279], [2.361, 9.38, 19.421], [3.777, 1.717, 17.043], [2.36, 6.834, 24.657], [0.61, 9.327, 22.891], [0.613, 6.806, 22.7], [5.869, 5.442, 20.865], [0.61, 4.077, 22.889], [5.86, 2.961, 23.182], [7.611, 0.293, 24.28], [2.358, 4.392, 24.708], [7.608, 6.807, 22.701], [2.276, 0.696, 16.519], [4.109, 1.556, 22.698], [7.611, 5.544, 24.28], [0.613, 1.555, 22.696], [9.36, 2.96, 23.181], [7.625, 3.106, 19.237], [5.862, 4.388, 24.711], [5.852, 0.065, 20.364], [4.11, 5.544, 24.282], [7.612, 1.556, 22.697], [2.39, 4.019, 19.157], [0.611, 5.543, 24.279], [9.361, 6.831, 24.654], [0.58, 1.341, 20.567], [4.111, 4.078, 22.893], [2.447, 7.966, 20.99], [9.36, 8.21, 23.186], [0.717, 8.021, 19.154], [4.113, 9.33, 22.89], [9.36, 1.58, 24.65], [9.23, 5.481, 20.501], [2.361, 8.21, 23.184], [4.07, 1.38, 20.51], [0.611, 0.294, 24.278], [2.375, 5.452, 20.826], [4.063, 6.578, 20.58], [4.418, 8.394, 19.255], [5.86, 9.638, 24.716], [0.72, 5.192, 18.965], [9.361, 4.39, 24.709], [2.352, 2.706, 20.866], [5.79, 4.102, 19.323], [8.761, 2.287, 16.736], [0.654, 6.56, 20.518], [5.861, 1.578, 24.649], [7.611, 4.078, 22.892], [5.858, 6.829, 24.657], [8.165, 0.486, 18.758], [0.722, 2.031, 16.356], [4.998, 3.989, 12.981], [7.582, 1.237, 17.252], [5.792, 10.381, 13.816], [9.02, 9.48, 16.012], [3.631, 0.378, 18.764], [4.068, 5.324, 18.97], [7.08, 5.105, 13.987], [7.495, 10.343, 16.195], [4.447, 1.844, 15.104], [8.958, 4.818, 17.311], [4.769, 6.246, 14.74], [0.5, 2.632, 18.927], [3.102, 6.154, 14.076], [5.314, 1.39, 13.689], [0.634, 10.469, 19.047], [2.13, 6.758, 15.159], [6.56, 3.929, 12.797], [10.279, 4.673, 13.315], [6.217, 4.277, 17.14], [7.104, 6.702, 15.965], [0.854, 2.545, 14.356], [8.892, 9.054, 14.33], [8.422, 1.077, 12.188], [7.39, 5.444, 17.15]]}, "structure_after_r2SCAN": {"cell_angstrom": [10.5, 10.5, 30.0], "elements": "Si Si O O O Si O Si Si O O Si O O Si O O O O O O Si O O Si Si Si Si O O O Si O O O O Si O Si O O O O O Si O O O Si O O Si O Si O O Si O O O Si O Si O O O O O Si O Si O Hf O Hf O O O O O O O O O Hf Hf Hf Hf O O O O O O O Hf Hf Hf O O O O O Hf Hf O O O O Hf O Hf O O O Hf O Hf Hf O Hf O O Hf O O O O Hf Hf Hf O Hf O O O O O Hf O Hf O O O O Lu O V O V O O O O O O O O V V O O V O O O O O Lu V", "tags": "11010011101110000100101101000010011000100000001101111100010111110011101111111111112121212122211211222122222122221212212212121221212111212111122211111111111111111111111111", "positions_angstrom": [[6.245, 6.683, 14.546], [5.656, 7.48, 9.582], [6.332, 1.3, 5.284], [2.521, 4.861, 13.438], [5.314, 8.679, 8.492], [4.929, 1.329, 6.138], [4.756, 1.663, 12.023], [8.226, 4.433, 10.561], [1.048, 10.468, 12.017], [9.841, 3.925, 7.012], [8.086, 3.212, 11.614], [6.057, 9.236, 19.795], [1.174, 3.387, 11.694], [1.359, 10.039, 5.531], [8.41, 9.022, 7.478], [3.289, 8.158, 5.711], [5.456, 6.79, 6.508], [8.38, 9.266, 11.889], [3.045, 9.826, 7.724], [9.927, 9.384, 7.049], [4.411, 6.561, 10.092], [8.284, 3.799, 7.473], [2.994, 2.478, 10.073], [7.171, 0.514, 10.575], [10.483, 0.13, 6.176], [1.622, 8.208, 12.124], [7.74, 1.018, 6.059], [6.879, 6.454, 7.202], [4.402, 2.863, 6.218], [0.426, 1.409, 7.046], [2.409, 0.838, 12.009], [3.821, 6.833, 6.49], [3.861, 0.31, 5.448], [9.604, 5.255, 10.737], [8.779, 6.793, 12.662], [8.003, 7.577, 6.873], [0.567, 2.962, 7.438], [3.082, 6.84, 7.969], [1.683, 3.46, 10.164], [7.867, 2.301, 7.045], [8.279, 9.181, 9.07], [9.19, 0.723, 5.305], [6.716, 6.516, 8.821], [3.444, 5.372, 5.864], [4.472, 10.071, 8.497], [1.948, 3.514, 6.863], [9.482, 8.901, 17.3], [4.132, 0.075, 10.005], [2.856, 9.693, 6.094], [1.099, 9.311, 13.227], [6.967, 5.267, 11.209], [3.362, 5.746, 9.141], [3.06, 7.581, 12.601], [8.162, 8.186, 13.079], [8.104, 3.951, 9.065], [0.556, 2.949, 9.056], [3.469, 4.04, 6.814], [1.433, 9.267, 10.887], [7.447, 10.14, 6.84], [6.644, 7.89, 13.559], [1.18, 3.91, 13.237], [10.451, 0.281, 15.585], [10.027, 5.954, 12.131], [0.756, 6.907, 11.819], [3.98, 4.497, 8.319], [5.157, 0.792, 7.672], [2.126, 5.036, 9.912], [6.381, 8.319, 10.746], [3.572, 1.251, 10.974], [7.414, 4.981, 6.777], [7.508, 9.473, 10.463], [10.223, 0.817, 11.994], [7.814, 6.937, 20.537], [9.643, 2.959, 20.914], [7.921, 1.727, 20.483], [6.894, 2.634, 13.606], [7.546, 8.732, 19.311], [6.246, 1.85, 17.284], [2.709, 3.406, 17.163], [7.191, 6.175, 18.726], [4.464, 3.002, 18.976], [9.549, 0.417, 20.803], [2.585, 9.868, 24.633], [6.044, 8.191, 21.08], [2.583, 3.184, 23.107], [9.73, 4.202, 18.96], [6.082, 8.433, 23.113], [9.694, 9.493, 19.265], [4.333, 7.029, 22.627], [6.062, 2.837, 20.945], [9.584, 9.864, 24.638], [7.832, 9.551, 22.82], [2.582, 1.808, 24.58], [9.557, 8.156, 20.912], [2.581, 0.384, 20.861], [4.335, 0.518, 24.205], [2.579, 9.618, 19.33], [4.004, 1.846, 16.997], [2.583, 7.058, 24.582], [0.833, 9.551, 22.817], [0.836, 7.03, 22.626], [6.079, 5.661, 20.835], [0.833, 4.301, 22.814], [6.083, 3.184, 23.107], [7.834, 0.517, 24.206], [2.581, 4.616, 24.634], [7.831, 7.031, 22.627], [2.482, 0.784, 16.615], [4.332, 1.78, 22.623], [7.834, 5.768, 24.206], [0.836, 1.779, 22.622], [9.583, 3.184, 23.107], [7.835, 3.333, 19.187], [6.084, 4.612, 24.636], [6.093, 0.281, 20.319], [4.333, 5.768, 24.208], [7.834, 1.78, 22.623], [2.619, 4.228, 19.054], [0.834, 5.767, 24.205], [9.584, 7.054, 24.58], [0.798, 1.586, 20.489], [4.334, 4.302, 22.819], [2.673, 8.206, 20.909], [9.583, 8.434, 23.111], [0.926, 8.24, 19.094], [4.336, 9.554, 22.816], [9.583, 1.804, 24.576], [9.426, 5.702, 20.343], [2.584, 8.434, 23.11], [4.306, 1.6, 20.45], [0.834, 0.518, 24.203], [2.588, 5.69, 20.745], [4.281, 6.807, 20.506], [4.653, 8.602, 19.184], [6.083, 9.862, 24.641], [0.947, 5.399, 18.874], [9.584, 4.614, 24.634], [2.578, 2.938, 20.786], [6.001, 4.323, 19.281], [9.127, 2.51, 16.83], [0.858, 6.766, 20.429], [6.084, 1.802, 24.574], [7.834, 4.302, 22.817], [6.08, 7.053, 24.582], [8.343, 0.683, 18.689], [0.929, 2.142, 16.318], [5.026, 4.229, 12.578], [7.86, 1.445, 17.166], [6.487, 10.671, 13.518], [9.31, 9.65, 15.786], [3.93, 0.564, 18.734], [4.286, 5.526, 18.916], [6.951, 5.297, 14.075], [7.858, 10.653, 15.999], [4.612, 1.705, 15.049], [9.092, 5.173, 17.241], [4.672, 6.516, 14.76], [0.724, 2.848, 18.836], [3.065, 6.439, 13.962], [5.52, 1.52, 13.6], [0.842, 10.705, 18.978], [1.997, 6.955, 15.002], [6.6, 4.267, 12.669], [10.378, 4.9, 13.293], [6.393, 4.462, 17.114], [7.011, 6.98, 15.987], [1.08, 2.839, 14.396], [8.998, 8.72, 14.374], [8.197, 1.173, 12.254], [7.483, 5.707, 17.084]]}, "run_times": ["melt and quench of 2 cells with the learned potential PET-MAD, 64 runs (170 atoms): 2,165 to 5,495 s each on 4 vCPUs (AMD EPYC, Intel Xeon).", "r²SCAN relaxation, 128 runs (170 atoms): 115 to 897 s each on 16 vCPUs (AMD EPYC, Intel Xeon).", "HSE06 single point, 4 runs (170 atoms): 672 to 1,406 s each on 16 vCPUs (AMD EPYC, Intel Xeon)."]}